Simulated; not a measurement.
{"step": "H2O* + O* → 2 OH*", "face": "θ-CuAl₂(101)", "about": "Part of a network of reactions for the thermal atomic layer deposition of CuAl2 on itself. The slab was cut from the crystal at rev-vdW-DF2's lattice (a = 6.044, c = 4.870 Å), and is 6.3 Å thick, with its lowest 42% of atoms held and Al and Cu outermost. In rev-vdW-DF2 its surface energy is 20% above that of the lowest face that was tried, (001), at chemical potentials midway between those of the film's equilibria with its two neighbouring solids. In rev-vdW-DF2's tests of this slab with Cl, CO and an adatom, a finer k-mesh than the energies' moved an energy of adsorption by up to 0.03 eV (2.5%), a wider cell (where the site was the same) by 0.01 eV (1.1%), and more held layers by 0.11 eV (10.4%), where the percentages are of those energies' mean size. By rev-vdW-DF2's static energies this ending would take up more Al even at the film's Al-poor limit, so a lone fragment here binds to a face that would probably be partly covered. The film is taken to be this form of the crystal, though it may grow in another, or be amorphous.", "method": "Plane-wave PAW DFT in our DFT code. rev-vdW-DF2 made the structures and vibrations, from starts that learned potentials proposed, and r²SCAN+rVV10, optB88-vdW and RPBE are single points on those structures. optB88-vdW is close kin to rev-vdW-DF2, so their agreement shows little, and RPBE has no dispersion, so it binds large fragments too weakly. A star marks what is adsorbed. Each fragment is alone in its cell on a clean face, where a film that grows is crowded and rough. Energies are electronic, with no zero-point energy unless they say so. The slab is Al48Cu24, with its lowest 30 atoms held, in a cell of 1.41 nm² by 22.5 Å, with a dipole correction. Its k-mesh is 2×2 shifted for structures and 3×3 shifted for energies, which are extrapolated from a Gaussian smearing of 0.2 eV. Each energy had a search for lower electronic states. rev-vdW-DF2's also tested for a magnet, and the other methods have spin only where it found one. Wavenumbers are with the slab held still, so by the reduced mass the stretch of a bond to one of its atoms is too low, by up to about half where that atom is much the lighter. Reactants and products are each at their lowest found, and apart, from runs that aren't among those timed here. Atoms count as bonded within 1.22 times the sum of their covalent radii plus 0.1 Å, and hollows of different stacking aren't told apart.", "search": "The learned potential PET-MAD began 18 scans and 40 guesses with the bonds half made, and refined the lowest, which it also tried at 24 other places. Another learned potential climbed from 32 copies of the lowest tops. DFT tried 4 of the lowest paths, and a lower one may exist. Moves between sites and conformers are taken to be faster than the step. One calculator jumped between all these structures, which is the likely cause of any warning on its trajectory's energy.", "known_errors": ["Against 15 barriers of small molecules on Ru, Rh, Ir and NiAl, derived from measurements (three are those of functionals that match molecular beams, one of them RPBE), the mean absolute error was 0.41 eV (46% of the mean size) in rev-vdW-DF2, 0.50 (55%) in r²SCAN+rVV10, 0.35 (39%) in optB88-vdW and 0.16 (18%) in RPBE. On average rev-vdW-DF2 put the 7 from the gas 0.56 eV (77%) too low, the 5 splittings on the surface 0.29 eV (31%) too low and the 3 recombinations 0.28 eV (22%) too high. In rev-vdW-DF2, 29 differences between them of over 0.2 eV (0.87 on average) were 58% off, and 86% had the right sign. So rev-vdW-DF2 missed our pass mark (0.2 eV and 25%, with differences under 50% off and 85% right in sign). RPBE met it. Trends between faces are barely tested. No measured case had a halogen, a precursor or a large ligand, or was on Mo or a silicide.", "A random 162 steps were searched again on PET-MAD alone, about three times as hard and from another seed. In rev-vdW-DF2 its top was over 0.1 eV lower (about 14% of a typical barrier) in 24, and that much higher in 11. Only 10 of the lower ones were converged saddles that lead to the products, and those were at most 0.5 eV lower.", "As a test of the program alone, VASP made r²SCAN+rVV10 single points on the same structures for 1099 steps of smaller fragments without spin. Its barriers differed from our DFT code's by a mean 0.004 eV (0.6% of their mean size), and by at most 0.03."], "outcome": "The top is a saddle that was converged on DFT's forces, with a negative curvature along its mode. DFT relaxations from its two sides gave the structures before and after it. Those could stop at 0.05 eV/Å, so either may be a shelf and no true minimum.", "top_above_the_reactants_eV": {"rev-vdW-DF2": 0.13, "r²SCAN+rVV10": 0.09, "optB88-vdW": 0.15, "RPBE": 0.24, "range": "0.15 eV, 98% of their mean size (0.06 eV without RPBE)"}, "reaction_energy_eV": {"rev-vdW-DF2": -0.16, "r²SCAN+rVV10": -0.35, "optB88-vdW": -0.12, "RPBE": -0.45, "range": "0.33 eV, 122% of their mean size (0.23 eV without RPBE)", "signs": "agree"}, "rates": {"about": "By transition-state theory, at kT/h over the highest in free energy of the top and the two sides, with no tunnelling, diffusion or count of equivalent paths. Where two fragments meet, a constant is per site, and is to be multiplied by both coverages. The adsorbate's atoms vibrate harmonically on a rigid slab, with imaginary modes and those under 50 cm⁻¹ raised to that, which understates the entropy of what is loosely bound.", "°C": [200, 300, 400], "forward": {"rev-vdW-DF2_zero_point_change_to_the_top_eV": -0.08, "rev-vdW-DF2_prefactor_over_the_top_at_300_°C_per_s": "1.1e+12", "log10_rate_constant_per_s": {"rev-vdW-DF2": [11.6, 11.6, 11.7], "r²SCAN+rVV10": [11.9, 11.9, 11.9], "optB88-vdW": [11.4, 11.5, 11.5], "RPBE": [10.3, 10.6, 10.8], "range": [1.6, 1.3, 1.1], "range_without_RPBE": [0.5, 0.4, 0.4]}}, "backward": {"rev-vdW-DF2_zero_point_change_to_the_top_eV": -0.07, "rev-vdW-DF2_prefactor_over_the_top_at_300_°C_per_s": "8.7e+11", "log10_rate_constant_per_s": {"rev-vdW-DF2": [9.6, 10.0, 10.2], "r²SCAN+rVV10": [8.0, 8.6, 9.1], "optB88-vdW": [9.9, 10.2, 10.4], "RPBE": [5.3, 6.4, 7.2], "range": [4.6, 3.8, 3.2], "range_without_RPBE": [1.9, 1.6, 1.3]}}}, "in_rev-vdW-DF2": {"apart": {"H2O*": "O to 1 Al", "O*": "O to 3 Al", "OH*": "O to 1 Al and 1 Cu"}, "along_the_path": {"before": {"eV_against_the_top_on_the_structures_mesh": -0.11, "parting_O1–H3_Å": 1.02, "forming_H3–O4_Å": 1.64, "bonded": "O to 1 Al; O to 3 Al"}, "top": {"eV_against_the_top_on_the_structures_mesh": 0.0, "parting_O1–H3_Å": 1.31, "forming_H3–O4_Å": 1.15, "bonded": "O to 1 Al; O to 3 Al"}, "after": {"eV_against_the_top_on_the_structures_mesh": 0.0, "parting_O1–H3_Å": 1.46, "forming_H3–O4_Å": 1.07, "bonded": "O to 1 Al; O to 3 Al"}}, "at_the_top": {"bonds_to_the_slab_Å": {"O1–Al(s)": [1.84], "O4–Al(s)": [1.88, 1.94, 2.05]}, "own_bonds_Å": {"O1–H2": 0.97, "H3–O4": 1.15}, "bader_charge_e": -1.88, "bader_charges_e": {"O1": -1.36, "H2": 0.56, "H3": 0.61, "O4": -1.69}, "work_function_eV": {"clean": 4.6, "with_it": 4.33}, "largest_move_of_a_slab_atom_Å": 0.47, "wavenumbers_cm-1": "208i 127 269 324 404 465 540 740 895 1284 1435 3650", "structure_Å": "O1 0.00 0.00 1.28; H2 -0.46 0.33 2.07; H3 0.44 1.01 0.56; O4 0.65 1.81 -0.23; Al(s) -1.03 -0.78 -0.04; Al(s) 1.49 1.06 -1.81; Al(s) -0.86 2.91 -0.45; Al(s) 2.11 3.23 0.01"}}, "run_times": ["a search for a fragment's poses with the learned potential PET-MAD (75 atoms): 125 s on 16 vCPUs (AMD EPYC).", "a search for a step's saddles with the learned potential PET-MAD (76 atoms): 1,311 s on 16 vCPUs (Intel Xeon).", "rev-vdW-DF2 search for a saddle and its ends in our DFT code, with the learned potential PET-MAD choosing the steps, 2 runs (76 atoms): 644 to 937 s each on 16 vCPUs (AMD EPYC, Intel Xeon).", "rev-vdW-DF2 relaxation of a slab in our DFT code (72 atoms): 53 s on 16 vCPUs (Intel Xeon).", "rev-vdW-DF2 single point on a slab in our DFT code, with a search for lower electronic states, 3 runs (72 to 76 atoms): 18 to 276 s each on 16 vCPUs (AMD EPYC, Intel Xeon).", "r²SCAN+rVV10 single point on a slab in our DFT code, with a search for lower electronic states, 2 runs (72 to 76 atoms): 152 to 484 s each on 16 vCPUs (Intel Xeon).", "optB88-vdW single point on a slab in our DFT code, with a search for lower electronic states, 2 runs (72 to 76 atoms): 28 to 41 s each on 16 vCPUs (AMD EPYC).", "RPBE single point on a slab in our DFT code, with a search for lower electronic states, 2 runs (72 to 76 atoms): 21 to 29 s each on 16 vCPUs (AMD EPYC).", "searches for saddles and their ends with a learned potential, and not DFT (76 atoms): 30 s on one shared H100.", "rev-vdW-DF2 force constants of an adsorbate by finite differences in our DFT code (76 atoms): 374 s on 16 vCPUs (Intel Xeon)."]}